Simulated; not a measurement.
{"formula": "InTaO4", "space_group": "P2/c", "property": "point defect", "of": {"defect": "In vacancy"}, "method": {"name": "HSE06 supercell at one k-point, with the atoms held where r²SCAN left them after a search in PBEsol, and corrected for its size", "program": "VASP 6.6.1, with our DFT code for the band gap and the permittivities, and pydefect 0.10.1 for the correction", "known_error": "This sort of defect wasn't checked systematically, but donors' levels deeper than 0.1 eV were 0.3 eV from measured ones on average, and anion vacancies' 0.5 eV."}, "notes": ["Charges from +3 to −3 were calculated, in a supercell of 96 atoms whose images lie 11.3 Å apart. There, at one mean-value k-point, away from Γ, VASP relaxed 57 defect structures with PBEsol, and then, with r²SCAN, the best at each charge that the defect held. A relaxation stops, often at its first step in the second functional, once it is predicted to gain under 4 meV more in the first or 8 meV in the second, and that gain is counted. One that runs out of steps may have up to 50 meV left. The size correction (after Kumagai and Oba) uses a static permittivity of 15 to 21 by axis.", "VASP then ran HSE06 on seven of the defect's structures and on the perfect cell, with the atoms held. Those are the states that were stable in r²SCAN or might become so, and the hybrid hasn't tested any other charge. The valence-band top is the perfect cell's highest level, moved by r²SCAN's step from its k-point to the true top, and the gap of 5.3 eV is HSE06's by our DFT code. These values leave out spin–orbit coupling, which hardly changes the ground state's gap.", "At a charge of −1 or above, the vacancy's holes can bond the anions around it in many ways. So further starting structures brought those anions together, or moved one towards the empty site. The most promising new structures, if any, were also relaxed in r²SCAN, and count where it finds them clearly lower. A still lower one isn't ruled out.", "Each charge's spin was chosen at a k-point that splits degenerate levels, and in PBEsol unless another came close there, so a higher one may be the true one. Only the nearest neighbours are listed, so longer bonds may be left out.", "In such a compound of Ta, HSE06's gap may be too wide as well as too narrow, and the levels' depths err with it.", "The remaining notes are on the crystal's structure and ground state.", "In a wide-gap oxide of Ti, V, Nb, Ta, Mo or W, the gap in r²SCAN is typically 0 to 15% below the measured edge of absorption, by our tests."], "caution": "Some of these results are doubtful; see the notes after them.", "values": {"host_band_gap_eV": 5.3, "stable_charges": [2, 1, -1, -3], "further_charges_may_be_stable": true, "transition_levels": [{"charges": "+2/+1", "above_valence_band_eV": 1.26, "below_conduction_band_eV": 4.04}, {"charges": "+1/-1", "above_valence_band_eV": 1.55, "below_conduction_band_eV": 3.75}, {"charges": "-1/-3", "above_valence_band_eV": 1.62, "below_conduction_band_eV": 3.68}]}, "structure": {"cell": {"a": 4.842, "b": 5.799, "c": 5.168, "beta": 91.31}, "sites": [["In", "2e", 0, 0.1771, 0.25], ["Ta", "2f", 0.5, 0.6732, 0.25], ["O", "4g", 0.2404, 0.1202, 0.5993], ["O", "4g", 0.2856, 0.397, 0.0633]], "relaxed_in": "r²SCAN", "starting_structure": "a measured one from the Crystallography Open Database"}, "ground_state": {"method": "r²SCAN", "program": "our DFT code", "energy_above_hull_meV_per_atom": 0, "magnetic_order": "none"}, "notes_on_the_results": {"notes": ["A hybrid can put a charge's structures and spins in another order than r²SCAN does, and tends to favour bonds between anions. So any other one that r²SCAN had relaxed was to be repeated too, if by r²SCAN's differences of energy it would come within 0.2 eV of being stable in HSE06, within 0.5 eV at a charge that HSE06 hadn't yet run, or within 0.8 eV where it has more such bonds than r²SCAN's choice. That added one run, at a charge of +1, but that changes none of the stable states. One further state at a charge of +3 was left out, since r²SCAN holds its carriers only loosely. It may be stable all the same.", "As the Fermi level rises through the gap, the defect's charge goes from +2 to +1, then −1, then −3. (+2/+1) lies 1.26 eV above the valence-band top and 4.04 eV below the conduction-band bottom. (+1/−1) lies 1.55 eV above the valence-band top and 3.75 eV below the conduction-band bottom. It takes more than one electron at once (negative U), and there the charge 0 lies 0.12 eV higher. (−1/−3) lies 1.62 eV above the valence-band top and 3.68 eV below the conduction-band bottom. It takes more than one electron at once (negative U), and there the charge −2 lies 0.32 eV higher.", "Counting from the valence-band top, the study from r²SCAN's energies, in the same gap, has (+2/+1) at 1.28 eV; (+1/−3) at 1.54 eV.", "At a charge of −3, its 6 nearest O (at first 2.13 to 2.23 Å away) move about 0.1 Å outwards. At a charge of −1, its 6 nearest O (at first 2.13 to 2.23 Å away) move by up to 0.2 Å outwards and 0.1 Å inwards, and two O have formed a bond of 1.46 Å. At a charge of +1, with two unpaired electrons and 90% of the atoms' spin on two O, one O atom nearby moves 2.3 Å, into the empty site, and then has 1 O at 1.25 Å. At a charge of +2, with one unpaired electron and 76% of the atoms' spin on two O, one O atom nearby moves 2.3 Å, into the empty site, and then has 2 O at 1.38 Å.", "At a charge of +2, HSE06 leaves a force of 2.3 eV/Å, net of any in the perfect cell, on an atom, so that state might gain up to some tenths of an eV by relaxing.", "The study in r²SCAN has these doubts, which the hybrid hasn't tested. With the Fermi level at the valence-band top, Ta on In's site and a distant vacancy of Ta together may cost less, so there this vacancy may turn into such a pair."]}, "run_times": {"this_property": ["Our DFT code, r²SCAN single point (12 atoms, 72 k-points): 6 s on 4 vCPUs (AMD EPYC 9R45).", "Our DFT code, HSE06 single point with band energies (12 atoms, 36 k-points, bands at 8 k-points): 49 s on 16 vCPUs (AMD EPYC).", "Our DFT code, r²SCAN single point with band energies (12 atoms, 128 k-points, bands at 4 k-points): 11 s on 4 vCPUs (AMD EPYC).", "Our DFT code, r²SCAN DFPT Γ-point phonons, permittivity and Born charges with their ground state (12 atoms, 72 k-points, further k-points of its own for the field's response): 18 s on 16 vCPUs (AMD EPYC).", "pydefect, finite-size charge corrections, 78 runs: 2 to 5 s each on 4 vCPUs, summing to 3.4 min.", "Its runs, timed or not, include those on the perfect crystal, and the semilocal search for the defect's structures."]}}